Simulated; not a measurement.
{"formula": "Cu2AgZn2", "space_group": "P4/mbm", "property": "optical response and colour of a metal", "method": {"name": "r²SCAN", "program": "dft", "known_error": "In our tests on 21 metals, its reflectance near 633 nm missed the measured one by 4 percentage points in the median, but by 19 to 28 in copper, TiN and AuAl₂, and in an earlier test by 38 in VN."}, "notes": ["The spectrum is that of independent particles, without local fields or spin–orbit coupling. The free electrons' damping isn't calculated, but taken as 0.1 eV. The transitions between bands are smeared by 0.1 eV, and their lifetimes, which would smooth peaks and dips, are left out.", "A reflectance is a flat surface's at normal incidence, and the colour is that of its mirror reflection in daylight. They and ε are means over polarisations. The film is free-standing and has that mean ε, and the sunlight is AM1.5G. The sphere is far smaller than the wavelength, and a value for a range is a mean over photon energy.", "r²SCAN puts the filled d bands of Cu and Ag too high, so any transitions from them begin too low, in a true metal by some tenths of an eV.", "The lowest plasmon is taken as the first energy at which ε₁ rises through zero with an ε₂ under 2, or under 5 if that zero is sharp. The strongest peak of energy loss can lie far higher. Over 8 eV ε₁ often grazes zero, so the plasmon can be many eV wide, and another zero could have counted. Its energy hasn't been tested against measurement."], "structure": {"cell": {"a": 7.067, "c": 2.742}, "sites": [["Cu", "4g", 0.1255, 0.6255, 0], ["Ag", "2a", 0, 0, 0], ["Zn", "4h", 0.3294, 0.8294, 0.5]], "relaxed_in": "r²SCAN", "starting_structure": "a calculated one from the Alexandria database"}, "values": {"unscreened_plasma_energy_of_free_electrons_eV": 7.13, "least_unscreened_plasma_energy_over_polarisations_eV": 6.72, "polarisation_of_plasmon_and_onset": "along c", "lowest_plasmon_eV": 11.05, "interband_onset_eV": null, "reflectance_percent": {"450 nm": 62, "550 nm": 65, "633 nm": 73, "650 nm": 73}, "permittivity_at_633_nm": {"ε1": -12, "ε2": 17}, "interband_ε2": {"0.5 eV": 51, "0.75 eV": 46, "1 eV": 29, "1.25 eV": 21, "1.5 eV": 20, "2 eV": 16, "3 eV": 11, "5 eV": 4.4}, "plasmonic_quality_−ε1/ε2_at_633_nm": 0.68, "colour_CIELAB": {"L*": 85, "a*": 5, "b*": 5, "C*": 7}, "sunlight_absorbed_by_an_opaque_piece_percent": 27, "daylight_through_a_10_nm_film_percent": 25, "width_of_hyperbolic_range_eV": 0.0, "absorption_of_a_small_sphere_in_water_um2_per_um3": {"400 to 700 nm": 17, "700 to 1350 nm": 3.4}, "mean_interband_ε2_from_800_to_2500_nm": 33}, "ground_state": {"method": "r²SCAN", "program": "dft", "energy_above_hull_meV_per_atom": 58, "magnetic_order": "none"}, "notes_on_the_results": {"notes": ["The free electrons' plasma energy is 7.13 eV (6.7 across c and 7.9 along c). The plasmon is given for light polarised along c, where the crystal conducts best. That polarisation's ε₁ first rises through zero at 2.58 eV, but with an ε₂ of 9.6 that is too damped to count as a plasmon. The lowest zero that is sharp, or has little loss, is the plasmon at 11.05 eV.", "For light polarised along c, the ε₂ of the transitions between bands is already over 1 at 0.3 eV, the lowest energy that is looked at, so no onset is given. A clear window, in which it stays under 1 just above the plasmon, is looked for only where the plasmon lies under 5 eV.", "At 633 nm, by axis, ε is −9.7 + 24i across c and −16 + 4.1i along c. Depending on the polarisation, it reflects 65% across c and 89% along c, a contrast of 24 points.", "Between 0.5 and 5 eV, a small sphere of it in water absorbs with its most prominent peak at 2.44 eV, where its cross-section for each volume is 22 μm² per μm³ and ε is −3.2 + 6.3i for the polarisation that absorbs most. By 5 eV that cross-section has risen further, to 118. The sphere's plasmon needs ε₁ near −3.5 and a small ε₂."]}, "run_times": {"this_property": ["r²SCAN single point with independent-particle optics (10 atoms, 396 k-points, 99-point k-mesh for the optics, 126 bands, k·p interpolation between the k-points): 71 s on 4 vCPUs (AMD EPYC)."]}}